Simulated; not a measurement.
{"formula": "CaAu2Zn3", "space_group": "P6/mmm", "property": "optical response and colour of a metal", "method": {"name": "r²SCAN", "program": "dft", "known_error": "In our tests on 21 metals, its reflectance near 633 nm missed the measured one by 4 percentage points in the median, but by 19 to 28 in copper, TiN and AuAl₂, and in an earlier test by 38 in VN."}, "notes": ["The spectrum is that of independent particles, without local fields or spin–orbit coupling. The free electrons' damping isn't calculated, but taken as 0.1 eV. The transitions between bands are smeared by 0.1 eV, and their lifetimes, which would smooth peaks and dips, are left out.", "A reflectance is a flat surface's at normal incidence, and the colour is that of its mirror reflection in daylight. They and ε are means over polarisations. The film is free-standing and has that mean ε, and the sunlight is AM1.5G. The sphere is far smaller than the wavelength, and a value for a range is a mean over photon energy.", "r²SCAN puts the filled d bands of Au too high, so any transitions from them begin too low, in a true metal by some tenths of an eV.", "The lowest plasmon is taken as the first energy at which ε₁ rises through zero with an ε₂ under 2, or under 5 if that zero is sharp. The strongest peak of energy loss can lie far higher."], "caution": "The crystal's structure or ground state is in some doubt; see the notes after the results.", "structure": {"cell": {"a": 9.604, "c": 4.236}, "sites": [["Ca", "1a", 0, 0, 0], ["Ca", "2d", "1/3", "2/3", 0.5], ["Au", "6l", 0.1906, 0.3812, 0], ["Zn", "3f", 0.5, 0, 0], ["Zn", "6k", 0.2951, 0, 0.5]], "relaxed_in": "r²SCAN", "starting_structure": "a calculated one from the Alexandria database"}, "values": {"unscreened_plasma_energy_of_free_electrons_eV": 5.14, "least_unscreened_plasma_energy_over_polarisations_eV": 4.24, "polarisation_of_plasmon_and_onset": "along c", "lowest_plasmon_eV": 4.22, "interband_onset_eV": null, "width_of_clear_window_above_plasmon_eV": 0.0, "reflectance_percent": {"450 nm": 73, "550 nm": 78, "633 nm": 83, "650 nm": 84}, "permittivity_at_633_nm": {"ε1": -19, "ε2": 9.5}, "interband_ε2": {"0.5 eV": 130, "0.75 eV": 105, "1 eV": 55, "1.25 eV": 32, "1.5 eV": 19, "2 eV": 8.8, "3 eV": 4.2, "5 eV": 5.4}, "plasmonic_quality_−ε1/ε2_at_633_nm": 2.0, "colour_CIELAB": {"L*": 91, "a*": 1, "b*": 5, "C*": 5}, "sunlight_absorbed_by_an_opaque_piece_percent": 19, "daylight_through_a_10_nm_film_percent": 35, "width_of_hyperbolic_range_eV": 0.0, "absorption_of_a_small_sphere_in_water_um2_per_um3": {"400 to 700 nm": 21, "700 to 1350 nm": 1.9}, "mean_interband_ε2_from_800_to_2500_nm": 66}, "ground_state": {"method": "r²SCAN", "program": "dft", "energy_above_hull_meV_per_atom": 30, "magnetic_order": "none"}, "notes_on_the_results": {"notes": ["The free electrons' plasma energy is 5.14 eV (4.2 across c and 6.6 along c). The plasmon is given for light polarised along c, where the crystal conducts best. With the transitions between bands, the lowest plasmon lies at 4.22 eV, where that polarisation's ε₁ rises through zero and ε₂, with the free electrons' part, is 2.7. With such a loss a zero counts only if its width is under a fifth of its energy, and this one's width is 0.69 eV. By axis, the lowest plasmons are: none under 8 eV across c and 4.22 eV along c.", "Up to 8 eV, the mean ε₂ of the transitions between bands has a local peak of 5.6 at 5.1 eV. For light polarised along c, the ε₂ of the transitions between bands is already over 1 at 0.3 eV, the lowest energy that is looked at, so no onset is given. It is over 1 at the plasmon, so no clear window, in which it would stay under 1, opens there.", "At 633 nm, depending on the polarisation, it reflects 82% across c and 85% along c, a contrast of 3 points.", "Between 0.5 and 5 eV, a small sphere of it in water absorbs with its most prominent peak at 3.68 eV, where its cross-section for each volume is 109 μm² per μm³ and ε is −3.3 + 2.6i for the polarisation that absorbs most. The sphere's plasmon needs ε₁ near −3.5 and a small ε₂.", "From 4.22 eV to 4.55 eV, ε₁ is negative for one polarisation and positive for another. But to count as hyperbolic it has to be larger in size than ε₂ in both, and no such range is 0.05 eV wide. Within that stretch it comes nearest at 4.24 eV, where ε is −0.24 + 4.6i across c and 0.18 + 2.8i along c.", "The remaining notes are on the crystal's structure and ground state.", "Another structure of this formula, one from Alexandria in space group P6/mmm too but with its atoms arranged differently, lies 24 meV per atom below the crystal."]}, "run_times": {"this_property": ["r²SCAN single point with independent-particle optics (18 atoms, 250 k-points, 242 bands, k·p interpolation between the k-points): 4.8 min on 4 vCPUs (Intel Xeon)."]}}